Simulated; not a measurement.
{"formula": "Sc4TiAl3", "space_group": "P4/mmm", "property": "Bader charges", "method": {"name": "r²SCAN, with Bader's analysis of the density", "program": "our DFT code", "known_error": "In our tests on over 100 crystals, our DFT code's and VASP's mean charges of an element differed by 0.01 e in the median, and by about 0.3 e at most, in perchlorates, where our DFT code's match a calculation with all the electrons."}, "notes": ["Sites are numbered by element in the order of the structure's list, and are given only where an element's atoms differ by 0.05 e or more.", "A Bader charge is not an oxidation state: in a salt it's usually smaller, and in an alloy it also counts how the atoms share the space.", "Our own script averages the atoms' charges, and gives any maximum of the density on a bond between two like atoms of a non-metal or metalloid to those atoms.", "Electrons between the atoms, as in an electride, count as an atom's unless the density has a maximum there.", "The remaining notes are on the crystal's structure and ground state.", "r²SCAN can give a metal moments that are too large, or that the real one lacks, and can choose the wrong order."], "values": {"mean_charges_e": {"Sc": 1.25, "Ti": -0.21, "Al": -1.6}, "charges_of_unlike_sites_e": {"Al1": -1.6, "Al2": -1.83, "Al3": -1.37}, "mean_basin_volumes_Å3": {"Sc": 13.1, "Ti": 21.2, "Al": 28.4}}, "structure": {"cell": {"a": 4.816, "c": 6.843}, "sites": [["Sc", "4i", 0, 0.5, 0.2529], ["Ti", "1a", 0, 0, 0], ["Al", "1b", 0, 0, 0.5], ["Al", "1c", 0.5, 0.5, 0], ["Al", "1d", 0.5, 0.5, 0.5]], "relaxed_in": "r²SCAN", "starting_structure": "a calculated one from the Alexandria database"}, "ground_state": {"method": "r²SCAN", "program": "our DFT code", "energy_above_hull_meV_per_atom": 9, "magnetic_order": "ferromagnetic"}, "run_times": {"this_property": ["Our DFT code, r²SCAN single point with Bader charges (8 atoms, 576 k-points, spin-polarised): 55 s on 4 vCPUs (AMD EPYC)."]}}